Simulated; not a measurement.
{"formula": "C8H2O4Cl4", "space_group": "P2_1/c", "property": "effective masses", "method": {"name": "r²SCAN+rVV10 without spin–orbit coupling or phonons, as the bare bands' conductivity masses, averaged over each edge's carriers at 300 K", "program": "The DFT code and BoltzTraP2 26.3.1"}, "notes": ["A carrier's mass is the harmonic mean over directions.", "The distance to the next band is the least at one k-point, among the states within 0.1 eV of the edge.", "Values are capped at 50 mₑ. A heavier mass is only rough, and the interpolation's noise can make it far too light.", "Coordinates of k are in the reciprocal axes of the conventional cell.", "The remaining notes are on the crystal's structure and ground state.", "In a crystal of molecules, the gap in r²SCAN+rVV10 was typically 35 to 45% narrower than by G₀W₀ in our tests."], "caution": "Some of these results are doubtful; see the notes after them.", "values": {"electron_mass_mₑ": 10, "electron_masses_by_direction_mₑ": {"along b": 6.6, "along a": 7.3, "normal to the ab plane": "over 50"}, "electron_density_of_states_mass_mₑ": 11, "effective_density_of_conduction_states_at_300_K_per_cm3": 9.7e+20, "conduction_bottom_at": "zone-boundary point k = (0.5, 0.5, 0)", "distance_to_the_next_conduction_band_eV": 0.0, "hole_mass_mₑ": 5.3, "hole_masses_by_direction_mₑ": {"along a": 1.9, "along b": "over 50", "normal to the ab plane": "over 50"}, "hole_density_of_states_mass_mₑ": 11, "effective_density_of_valence_states_at_300_K_per_cm3": 9.5e+20, "valence_top_at": "zone-boundary point k = (0, 0, 0.5)", "distance_to_the_next_valence_band_eV": 0.0}, "structure": {"cell": {"a": 5.561, "b": 7.096, "c": 12.695, "beta": 104.28}, "sites": [["C", "4e", 0.0019, 0.1411, 0.0772], ["C", "4e", 0.0034, 0.2103, 0.6614], ["C", "4e", 0.1962, 0.6274, 0.5145], ["C", "4e", 0.1975, 0.0132, 0.0916], ["H", "4e", 0.0088, 0.558, 0.1827], ["O", "4e", 0.0044, 0.7478, 0.7455], ["O", "4e", 0.015, 0.0393, 0.6254], ["Cl", "4e", 0.4429, 0.7209, 0.0308], ["Cl", "4e", 0.4442, 0.0341, 0.2026]], "relaxed_in": "r²SCAN+rVV10", "starting_structure": "a measured one from the Crystallography Open Database"}, "ground_state": {"method": "r²SCAN+rVV10", "program": "dft", "energy_above_hull_meV_per_atom": 144, "magnetic_order": "none"}, "notes_on_the_results": {"notes": ["Electrons, whose edge lies at the zone-boundary point k = (0.5, 0.5, 0): 6.62 mₑ along b, 7.27 along a and 280 normal to the ab plane, with a harmonic mean of 10.3. Their density-of-states mass, with all bands and valleys, is 11.4 mₑ. Two bands meet at the edge, to within 5 meV.", "Holes, whose edge lies at the zone-boundary point k = (0, 0, 0.5): 1.85 mₑ along a, 91 along b and 92 normal to the ab plane, with a harmonic mean of 5.34. Their density-of-states mass, with all bands and valleys, is 11.2 mₑ. Two bands meet at the edge, to within 5 meV.", "HSE06 puts the conduction bottom at zone-boundary point k = (0.5, 0.5, −0.5), so the electrons' masses may differ from these.", "HSE06 puts the valence top at Γ, so the holes' masses may differ from these.", "The remaining notes are on the crystal's structure and ground state.", "Its volume ends 8% smaller and its cell's a ends 7% shorter than in the measured structure from which it began. The calculation leaves out thermal and zero-point expansion."], "on_the_method": {"known_error": "We have no test on crystals of molecules or on bands as narrow as its electrons' and holes', whose masses depend strongly on the functional, and whose real carriers often hop as small polarons."}}, "run_times": {"this_property": ["r²SCAN+rVV10 single point with band energies, 6 runs (36 atoms, 24 k-points): from 6 s (bands at 2 k-points) to 39 s (bands at 320 k-points) on 16 vCPUs (AMD EPYC), summing to 2.0 min.", "BoltzTraP2, band interpolation and Boltzmann transport (36 atoms, 4 bands, 227 irreducible k-points): 5 s on 4 vCPUs (AMD EPYC).", "Together these used 32 vCPU-minutes."]}}